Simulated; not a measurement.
{"material": "amorphous Dy₀.₈Zr₀.₂O₁.₆ on GaN", "family": "amorphous insulators on GaN and silicon carbide", "design": {"channel": "GaN", "host": "Dy", "guest": "Zr", "share": 0.2, "nitrogen": 0}, "what": "one periodic stack of amorphous Dy₀.₈Zr₀.₂O₁.₆ and GaN(0001), with two interfaces", "formula": "Dy32Ga120Zr8H18N120O73", "method": "Quenched from the melt with the learned potential PET-MAD, and partly relaxed in r²SCAN (our DFT code) with the channel's inner planes held. The barriers use this stack's line-up, HSE06 edges for the channel, and dielectric-dependent PBE0 edges for the vibrating glass. The channel is two mirrored halves, whose backs are capped with hydrogen and face each other across a gap.", "check_against_measurements": {"summary": "Barriers for holes were compared with 18 photoemission values from three groups, mostly of simple oxides on GaN. A change of insulator within one group's values was 0.63 eV off, against 1.03 eV for predicting no change, but among the metal oxides alone it was hardly better than predicting no change. Barriers for electrons failed the same check (1.6 eV off, no better than no change), and oxynitrides, the interface's own dipole and the other properties are unchecked.", "properties": {"barrier for holes": {"bar": "missed, with an error in a change of 0.63 eV, where 0.5 was allowed and predicting no change gives 1.03", "least_change_taken_as_resolved": "0.65 eV"}}, "failed": {"barrier for electrons": "an error in a change of 1.63 eV, against a bar of 0.50 and 1.60 for predicting no change"}}, "known_limit": "Against 12 measured cases on GaN and SiC, ten of this method's conduction edges were within about 0.8 eV, as often high as low. MgO's was about 3 eV too low, and that of an oxide of Al and Ti 1.5 eV too high. So a change in the barrier for electrons between insulators was no better than predicting none. Where our DFT code holds a lanthanide's 4f shell in the core, it uses pslibrary's PAW files with an added f projector. That projector was set by agreement with VASP, so a repeat in VASP isn't wholly independent.", "caveats": ["The learned potential treated Dy as Y. DFT has Dy with its 4f shell in the core, so the edges leave out any 4f levels.", "By our own rule, a cell is partly crystallised if its cations' strongest Bragg peak is over half a perfect crystal's. Glassy ones have 0.15 to 0.4 of it, and some lie between.", "The hybrid's gaps of these glasses can miss those of real films by about 2 eV either way. Silica's is 9.9 eV against a measured 8.9 (Afanas'ev and Stesmans, 2000), and MgO's barriers on GaN are 2.3 eV for holes and 0.1 for electrons, against a measured 1.2 and 2.8 (Supardan and colleagues, 2019)."], "quench_ps": 13.8, "partly_crystallised": false, "strongest_bragg_peak_of_the_cations": 0.475, "barriers_ev": {"electrons": 1.713, "holes": 0.994}, "r2scan_gap_at_one_k_point_ev": 2.419, "largest_force_left_ev_angstrom": 0.081, "structure_from_learned_potential": {"lattice_angstrom": [[9.567, 5.524, 0.0], [-9.567, 5.524, 0.0], [0.0, 0.0, 46.058]], "sites_fractional": [["Ga", 0.9993, 0.5013, 0.6096], ["Ga", 0.1638, 0.8346, 0.6101], ["Ga", 0.0021, 0.0029, 0.6077], ["Ga", 0.1751, 0.342, 0.6118], ["Ga", 0.3355, 0.6706, 0.6109], ["Ga", 0.3355, 0.1705, 0.6109], ["Ga", 0.5049, 0.501, 0.6101], ["Ga", 0.6671, 0.8345, 0.6072], ["Ga", 0.4938, 0.9995, 0.6083], ["Ga", 0.6735, 0.3328, 0.6099], ["Ga", 0.8288, 0.6606, 0.61], ["Ga", 0.8337, 0.1649, 0.6003], ["N", 0.1676, 0.6687, 0.5963], ["N", 0.3286, 0.0019, 0.5953], ["N", 0.1707, 0.1733, 0.5961], ["N", 0.3378, 0.505, 0.5961], ["N", 0.4981, 0.8349, 0.5948], ["N", 0.5046, 0.3327, 0.5962], ["N", 0.6666, 0.6675, 0.5949], ["N", 0.8355, 0.9998, 0.5932], ["N", 0.6649, 0.1629, 0.5945], ["N", 0.8345, 0.4983, 0.5946], ["N", 0.9972, 0.8321, 0.5956], ["N", 0.0035, 0.3338, 0.596], ["Ga", 0.1676, 0.6676, 0.5535], ["Ga", 0.3318, 0.0004, 0.553], ["Ga", 0.1681, 0.1684, 0.5534], ["Ga", 0.3344, 0.5012, 0.5536], ["Ga", 0.4989, 0.8329, 0.5528], ["Ga", 0.5003, 0.3331, 0.5535], ["Ga", 0.6666, 0.6658, 0.5528], ["Ga", 0.8337, 0.998, 0.551], ["Ga", 0.6643, 0.1663, 0.5517], ["Ga", 0.8334, 0.5, 0.5528], ["Ga", 0.9996, 0.8322, 0.5532], ["Ga", 0.0032, 0.336, 0.5524], ["N", 0.0, 0.5, 0.5389], ["N", 0.1667, 0.8333, 0.5389], ["N", 0.0, 0.0, 0.5389], ["N", 0.1667, 0.3333, 0.5389], ["N", 0.3333, 0.6667, 0.5389], ["N", 0.3333, 0.1667, 0.5389], ["N", 0.5, 0.5, 0.5389], ["N", 0.6667, 0.8333, 0.5389], ["N", 0.5, 0.0, 0.5389], ["N", 0.6667, 0.3333, 0.5389], ["N", 0.8333, 0.6667, 0.5389], ["N", 0.8333, 0.1667, 0.5389], ["Ga", 0.0, 0.5, 0.4964], ["Ga", 0.1667, 0.8333, 0.4964], ["Ga", 0.0, 0.0, 0.4964], ["Ga", 0.1667, 0.3333, 0.4964], ["Ga", 0.3333, 0.6667, 0.4964], ["Ga", 0.3333, 0.1667, 0.4964], ["Ga", 0.5, 0.5, 0.4964], ["Ga", 0.6667, 0.8333, 0.4964], ["Ga", 0.5, 0.0, 0.4964], ["Ga", 0.6667, 0.3333, 0.4964], ["Ga", 0.8333, 0.6667, 0.4964], ["Ga", 0.8333, 0.1667, 0.4964], ["N", 0.1667, 0.6667, 0.4825], ["N", 0.3333, 1.0, 0.4825], ["N", 0.1667, 0.1667, 0.4825], ["N", 0.3333, 0.5, 0.4825], ["N", 0.5, 0.8333, 0.4825], ["N", 0.5, 0.3333, 0.4825], ["N", 0.6667, 0.6667, 0.4825], ["N", 0.8333, 1.0, 0.4825], ["N", 0.6667, 0.1667, 0.4825], ["N", 0.8333, 0.5, 0.4825], ["N", 0.0, 0.8333, 0.4825], ["N", 1.0, 0.3333, 0.4825], ["Ga", 0.1667, 0.6667, 0.44], ["Ga", 0.3333, 1.0, 0.44], ["Ga", 0.1667, 0.1667, 0.44], ["Ga", 0.3333, 0.5, 0.44], ["Ga", 0.5, 0.8333, 0.44], ["Ga", 0.5, 0.3333, 0.44], ["Ga", 0.6667, 0.6667, 0.44], ["Ga", 0.8333, 1.0, 0.44], ["Ga", 0.6667, 0.1667, 0.44], ["Ga", 0.8333, 0.5, 0.44], ["Ga", 0.0, 0.8333, 0.44], ["Ga", 1.0, 0.3333, 0.44], ["N", 0.0, 0.5, 0.4261], ["N", 0.1667, 0.8333, 0.4261], ["N", 0.0, 0.0, 0.4261], ["N", 0.1667, 0.3333, 0.4261], ["N", 0.3333, 0.6667, 0.4261], ["N", 0.3333, 0.1667, 0.4261], ["N", 0.5, 0.5, 0.4261], ["N", 0.6667, 0.8333, 0.4261], ["N", 0.5, 0.0, 0.4261], ["N", 0.6667, 0.3333, 0.4261], ["N", 0.8333, 0.6667, 0.4261], ["N", 0.8333, 0.1667, 0.4261], ["Ga", 0.0, 0.5, 0.3836], ["Ga", 0.1667, 0.8333, 0.3836], ["Ga", 0.0, 0.0, 0.3836], ["Ga", 0.1667, 0.3333, 0.3836], ["Ga", 0.3333, 0.6667, 0.3836], ["Ga", 0.3333, 0.1667, 0.3836], ["Ga", 0.5, 0.5, 0.3836], ["Ga", 0.6667, 0.8333, 0.3836], ["Ga", 0.5, 0.0, 0.3836], ["Ga", 0.6667, 0.3333, 0.3836], ["Ga", 0.8333, 0.6667, 0.3836], ["Ga", 0.8333, 0.1667, 0.3836], ["N", 0.1667, 0.6667, 0.3697], ["N", 0.3333, 1.0, 0.3697], ["N", 0.1667, 0.1667, 0.3697], ["N", 0.3333, 0.5, 0.3697], ["N", 0.5, 0.8333, 0.3697], ["N", 0.5, 0.3333, 0.3697], ["N", 0.6667, 0.6667, 0.3697], ["N", 0.8333, 1.0, 0.3697], ["N", 0.6667, 0.1667, 0.3697], ["N", 0.8333, 0.5, 0.3697], ["N", 0.0, 0.8333, 0.3697], ["N", 1.0, 0.3333, 0.3697], ["H", 0.3333, 1.0, 0.3476], ["H", 0.1667, 0.1667, 0.3476], ["H", 0.3333, 0.5, 0.3476], ["H", 0.5, 0.8333, 0.3476], ["H", 0.6667, 0.6667, 0.3476], ["H", 0.6667, 0.1667, 0.3476], ["H", 0.8333, 0.5, 0.3476], ["H", 0.0, 0.8333, 0.3476], ["H", 1.0, 0.3333, 0.3476], ["Ga", 0.9982, 0.4959, 0.0015], ["Ga", 0.166, 0.8259, 0.997], ["Ga", 0.9926, 0.9912, 0.997], ["Ga", 0.1589, 0.3302, 0.9998], ["Ga", 0.344, 0.662, 0.9974], ["Ga", 0.3339, 0.1612, 0.9984], ["Ga", 0.4922, 0.4922, 0.0093], ["Ga", 0.6675, 0.8438, 0.0046], ["Ga", 0.4997, 0.9974, 0.9966], ["Ga", 0.6676, 0.3331, 0.0003], ["Ga", 0.8369, 0.6638, 0.9991], ["Ga", 0.8293, 0.1631, 0.0016], ["N", 0.1727, 0.6624, 0.0119], ["N", 0.3313, 0.9941, 0.0121], ["N", 0.1645, 0.1627, 0.0115], ["N", 0.3254, 0.4918, 0.0156], ["N", 0.4947, 0.8327, 0.0146], ["N", 0.4965, 0.3271, 0.0148], ["N", 0.6637, 0.6637, 0.0127], ["N", 0.8394, 0.003, 0.0159], ["N", 0.661, 0.1637, 0.0138], ["N", 0.8325, 0.4994, 0.0148], ["N", 0.0013, 0.8301, 0.0129], ["N", 0.9965, 0.3298, 0.0151], ["Ga", 0.1683, 0.6671, 0.0551], ["Ga", 0.3332, 0.9985, 0.055], ["Ga", 0.1662, 0.1658, 0.0549], ["Ga", 0.3296, 0.4994, 0.0577], ["Ga", 0.4977, 0.8336, 0.0565], ["Ga", 0.4993, 0.3297, 0.0575], ["Ga", 0.6689, 0.6679, 0.0571], ["Ga", 0.8362, 0.0018, 0.0573], ["Ga", 0.6652, 0.1654, 0.056], ["Ga", 0.8334, 0.5002, 0.0566], ["Ga", 0.0014, 0.8339, 0.0554], ["Ga", 0.9995, 0.3328, 0.0568], ["N", 0.0, 0.5, 0.0703], ["N", 0.1667, 0.8333, 0.0703], ["N", 0.0, 0.0, 0.0703], ["N", 0.1667, 0.3333, 0.0703], ["N", 0.3333, 0.6667, 0.0703], ["N", 0.3333, 0.1667, 0.0703], ["N", 0.5, 0.5, 0.0703], ["N", 0.6667, 0.8333, 0.0703], ["N", 0.5, 0.0, 0.0703], ["N", 0.6667, 0.3333, 0.0703], ["N", 0.8333, 0.6667, 0.0703], ["N", 0.8333, 0.1667, 0.0703], ["Ga", 0.0, 0.5, 0.1128], ["Ga", 0.1667, 0.8333, 0.1128], ["Ga", 0.0, 0.0, 0.1128], ["Ga", 0.1667, 0.3333, 0.1128], ["Ga", 0.3333, 0.6667, 0.1128], ["Ga", 0.3333, 0.1667, 0.1128], ["Ga", 0.5, 0.5, 0.1128], ["Ga", 0.6667, 0.8333, 0.1128], ["Ga", 0.5, 0.0, 0.1128], ["Ga", 0.6667, 0.3333, 0.1128], ["Ga", 0.8333, 0.6667, 0.1128], ["Ga", 0.8333, 0.1667, 0.1128], ["N", 0.1667, 0.6667, 0.1267], ["N", 0.3333, 1.0, 0.1267], ["N", 0.1667, 0.1667, 0.1267], ["N", 0.3333, 0.5, 0.1267], ["N", 0.5, 0.8333, 0.1267], ["N", 0.5, 0.3333, 0.1267], ["N", 0.6667, 0.6667, 0.1267], ["N", 0.8333, 1.0, 0.1267], ["N", 0.6667, 0.1667, 0.1267], ["N", 0.8333, 0.5, 0.1267], ["N", 0.0, 0.8333, 0.1267], ["N", 1.0, 0.3333, 0.1267], ["Ga", 0.1667, 0.6667, 0.1692], ["Ga", 0.3333, 1.0, 0.1692], ["Ga", 0.1667, 0.1667, 0.1692], ["Ga", 0.3333, 0.5, 0.1692], ["Ga", 0.5, 0.8333, 0.1692], ["Ga", 0.5, 0.3333, 0.1692], ["Ga", 0.6667, 0.6667, 0.1692], ["Ga", 0.8333, 1.0, 0.1692], ["Ga", 0.6667, 0.1667, 0.1692], ["Ga", 0.8333, 0.5, 0.1692], ["Ga", 0.0, 0.8333, 0.1692], ["Ga", 1.0, 0.3333, 0.1692], ["N", 0.0, 0.5, 0.1831], ["N", 0.1667, 0.8333, 0.1831], ["N", 0.0, 0.0, 0.1831], ["N", 0.1667, 0.3333, 0.1831], ["N", 0.3333, 0.6667, 0.1831], ["N", 0.3333, 0.1667, 0.1831], ["N", 0.5, 0.5, 0.1831], ["N", 0.6667, 0.8333, 0.1831], ["N", 0.5, 0.0, 0.1831], ["N", 0.6667, 0.3333, 0.1831], ["N", 0.8333, 0.6667, 0.1831], ["N", 0.8333, 0.1667, 0.1831], ["Ga", 0.0, 0.5, 0.2256], ["Ga", 0.1667, 0.8333, 0.2256], ["Ga", 0.0, 0.0, 0.2256], ["Ga", 0.1667, 0.3333, 0.2256], ["Ga", 0.3333, 0.6667, 0.2256], ["Ga", 0.3333, 0.1667, 0.2256], ["Ga", 0.5, 0.5, 0.2256], ["Ga", 0.6667, 0.8333, 0.2256], ["Ga", 0.5, 0.0, 0.2256], ["Ga", 0.6667, 0.3333, 0.2256], ["Ga", 0.8333, 0.6667, 0.2256], ["Ga", 0.8333, 0.1667, 0.2256], ["N", 0.1667, 0.6667, 0.2395], ["N", 0.3333, 1.0, 0.2395], ["N", 0.1667, 0.1667, 0.2395], ["N", 0.3333, 0.5, 0.2395], ["N", 0.5, 0.8333, 0.2395], ["N", 0.5, 0.3333, 0.2395], ["N", 0.6667, 0.6667, 0.2395], ["N", 0.8333, 1.0, 0.2395], ["N", 0.6667, 0.1667, 0.2395], ["N", 0.8333, 0.5, 0.2395], ["N", 0.0, 0.8333, 0.2395], ["N", 1.0, 0.3333, 0.2395], ["H", 0.3333, 1.0, 0.2616], ["H", 0.1667, 0.1667, 0.2616], ["H", 0.3333, 0.5, 0.2616], ["H", 0.5, 0.8333, 0.2616], ["H", 0.6667, 0.6667, 0.2616], ["H", 0.6667, 0.1667, 0.2616], ["H", 0.8333, 0.5, 0.2616], ["H", 0.0, 0.8333, 0.2616], ["H", 1.0, 0.3333, 0.2616], ["O", 0.4956, 0.6575, 0.7688], ["Dy", 0.0556, 0.0935, 0.801], ["O", 0.7312, 0.3737, 0.7097], ["Dy", 0.9397, 0.8196, 0.6728], ["O", 0.348, 0.8048, 0.7775], ["Dy", 0.1434, 0.6583, 0.6777], ["O", 0.3666, 0.8873, 0.8886], ["O", 0.1593, 0.0158, 0.6999], ["O", 0.8174, 0.167, 0.9623], ["O", 0.159, 0.8033, 0.9565], ["O", 0.4551, 0.4195, 0.7112], ["O", 0.0221, 0.48, 0.7071], ["Dy", 0.7282, 0.1017, 0.791], ["O", 0.2917, 0.5289, 0.7255], ["O", 0.4642, 0.9938, 0.6481], ["O", 0.1013, 0.4919, 0.9106], ["Dy", 0.588, 0.6004, 0.8787], ["Dy", 0.8617, 0.3193, 0.6786], ["O", 0.6866, 0.7974, 0.9138], ["O", 0.1701, 0.7814, 0.8289], ["O", 0.3466, 0.6868, 0.6517], ["Zr", 0.4083, 0.4596, 0.7507], ["O", 0.729, 0.5118, 0.8981], ["O", 0.6738, 0.8724, 0.6455], ["O", 0.5339, 0.7477, 0.6989], ["Zr", 0.819, 0.0387, 0.7247], ["O", 0.7888, 0.3145, 0.9122], ["O", 0.8564, 0.6984, 0.7581], ["Dy", 0.1667, 0.167, 0.9394], ["O", 0.6994, 0.0826, 0.6926], ["O", 0.56, 0.1636, 0.7817], ["O", 0.8042, 0.768, 0.8697], ["O", 0.695, 0.3102, 0.6486], ["Zr", 0.4659, 0.7662, 0.8062], ["Zr", 0.5519, 0.8969, 0.6716], ["Dy", 0.1298, 0.1722, 0.6756], ["O", 0.5015, 0.9923, 0.9561], ["O", 0.6833, 0.8691, 0.9662], ["O", 0.1507, 0.8368, 0.6512], ["Zr", 0.3168, 0.006, 0.6784], ["O", 0.0194, 0.731, 0.7075], ["Dy", 0.5625, 0.3536, 0.677], ["Zr", 0.5297, 0.053, 0.8657], ["O", 0.5274, 0.4475, 0.7867], ["O", 0.3939, 0.1142, 0.837], ["O", 0.1424, 0.3378, 0.9591], ["O", 0.2158, 0.2943, 0.8979], ["Dy", 0.9237, 0.925, 0.906], ["O", 0.0359, 0.4441, 0.8508], ["Dy", 0.2912, 0.1803, 0.8707], ["Dy", 0.3918, 0.5406, 0.6783], ["Dy", 0.3223, 0.9645, 0.8007], ["O", 0.3419, 0.1585, 0.9582], ["O", 0.4974, 0.4683, 0.9238], ["Zr", 0.6011, 0.3485, 0.9224], ["O", 0.6539, 0.3629, 0.9622], ["O", 0.3868, 0.6117, 0.8846], ["O", 0.0048, 0.4891, 0.6488], ["Dy", 0.6131, 0.1674, 0.7334], ["O", 0.9862, 0.2114, 0.703], ["O", 0.2318, 0.3461, 0.7729], ["O", 0.1962, 0.2532, 0.8349], ["O", 0.8602, 0.5596, 0.8278], ["Dy", 0.0698, 0.5689, 0.8106], ["O", 0.9904, 0.9881, 0.9571], ["O", 0.0246, 0.6756, 0.8859], ["O", 0.6852, 0.2479, 0.8469], ["O", 0.3461, 0.8513, 0.6992], ["O", 0.5675, 0.6723, 0.8314], ["Dy", 0.575, 0.3121, 0.8179], ["O", 0.9306, 0.1386, 0.9117], ["Dy", 0.7163, 0.7008, 0.7901], ["O", 0.8165, 0.6408, 0.6489], ["O", 0.2003, 0.3644, 0.6519], ["Dy", 0.979, 0.7769, 0.8464], ["Dy", 0.3247, 0.9745, 0.9291], ["O", 0.9025, 0.8666, 0.8128], ["Dy", 0.3004, 0.497, 0.9238], ["O", 0.4075, 0.628, 0.9626], ["Dy", 0.6311, 0.6675, 0.9504], ["Dy", 0.8498, 0.4415, 0.8697], ["Dy", 0.6787, 0.9921, 0.9312], ["Dy", 0.8991, 0.5492, 0.7349], ["O", 0.1656, 0.0151, 0.907], ["O", 0.003, 0.0257, 0.863], ["O", 0.3351, 0.172, 0.652], ["Dy", 0.0679, 0.368, 0.7418], ["O", 0.0223, 0.5087, 0.7669], ["O", 0.2881, 0.6017, 0.8233], ["O", 0.8303, 0.6692, 0.9588], ["O", 0.8933, 0.1382, 0.8231], ["O", 0.1709, 0.0004, 0.7786], ["Zr", 0.9482, 0.3174, 0.9347], ["Dy", 0.0264, 0.9036, 0.7408], ["Dy", 0.2273, 0.6645, 0.8721], ["O", 0.475, 0.1693, 0.8984], ["O", 0.8324, 0.2245, 0.7505], ["Dy", 0.9803, 0.6349, 0.9332], ["O", 0.9509, 0.0574, 0.7584], ["O", 0.9719, 0.4765, 0.9622], ["Dy", 0.3657, 0.45, 0.8205], ["O", 0.6731, 0.0088, 0.8789], ["O", 0.6222, 0.9698, 0.7456], ["O", 0.6803, 0.8883, 0.7983], ["O", 0.4611, 0.1544, 0.7029], ["O", 0.5043, 0.9422, 0.8274], ["Dy", 0.7693, 0.9211, 0.8445], ["O", 0.5107, 0.4888, 0.6498], ["Dy", 0.4205, 0.7671, 0.7359], ["O", 0.9963, 0.0123, 0.6473], ["O", 0.8651, 0.8999, 0.7091], ["O", 0.4809, 0.3932, 0.852], ["Dy", 0.0329, 0.2447, 0.8657]]}, "structure_after_r2scan": {"lattice_angstrom": [[9.567, 5.524, 0.0], [-9.567, 5.524, 0.0], [0.0, 0.0, 46.058]], "sites_fractional": [["Ga", 0.9983, 0.5015, 0.6101], ["Ga", 0.1625, 0.835, 0.6104], ["Ga", 0.0018, 0.0042, 0.608], ["Ga", 0.1741, 0.342, 0.6118], ["Ga", 0.3345, 0.6712, 0.6112], ["Ga", 0.3348, 0.1711, 0.611], ["Ga", 0.5037, 0.5019, 0.6106], ["Ga", 0.666, 0.8355, 0.6075], ["Ga", 0.4932, 1.0, 0.6085], ["Ga", 0.6727, 0.334, 0.6102], ["Ga", 0.8282, 0.6618, 0.6103], ["Ga", 0.8327, 0.1651, 0.6008], ["N", 0.1668, 0.6693, 0.5965], ["N", 0.3278, 0.0022, 0.5955], ["N", 0.1703, 0.1738, 0.5961], ["N", 0.337, 0.5057, 0.5962], ["N", 0.4972, 0.8355, 0.5948], ["N", 0.5037, 0.3338, 0.5964], ["N", 0.6657, 0.6684, 0.5952], ["N", 0.835, 0.0003, 0.5934], ["N", 0.6641, 0.1639, 0.5946], ["N", 0.8339, 0.4993, 0.5948], ["N", 0.9969, 0.8334, 0.5957], ["N", 0.0027, 0.3344, 0.596], ["Ga", 0.1674, 0.6678, 0.5538], ["Ga", 0.3315, 0.0003, 0.5532], ["Ga", 0.1682, 0.1685, 0.5536], ["Ga", 0.3345, 0.5014, 0.5538], ["Ga", 0.4987, 0.833, 0.5529], ["Ga", 0.5003, 0.3334, 0.5538], ["Ga", 0.6664, 0.666, 0.5531], ["Ga", 0.8336, 0.9982, 0.5513], ["Ga", 0.6641, 0.1665, 0.552], ["Ga", 0.8334, 0.5002, 0.5531], ["Ga", 0.9995, 0.8325, 0.5534], ["Ga", 0.0033, 0.336, 0.5526], ["N", 0.0, 0.5, 0.5389], ["N", 0.1667, 0.8333, 0.5389], ["N", 0.0, 0.0, 0.5389], ["N", 0.1667, 0.3333, 0.5389], ["N", 0.3333, 0.6667, 0.5389], ["N", 0.3333, 0.1667, 0.5389], ["N", 0.5, 0.5, 0.5389], ["N", 0.6667, 0.8333, 0.5389], ["N", 0.5, 0.0, 0.5389], ["N", 0.6667, 0.3333, 0.5389], ["N", 0.8333, 0.6667, 0.5389], ["N", 0.8333, 0.1667, 0.5389], ["Ga", 0.0, 0.5, 0.4964], ["Ga", 0.1667, 0.8333, 0.4964], ["Ga", 0.0, 0.0, 0.4964], ["Ga", 0.1667, 0.3333, 0.4964], ["Ga", 0.3333, 0.6667, 0.4964], ["Ga", 0.3333, 0.1667, 0.4964], ["Ga", 0.5, 0.5, 0.4964], ["Ga", 0.6667, 0.8333, 0.4964], ["Ga", 0.5, 0.0, 0.4964], ["Ga", 0.6667, 0.3333, 0.4964], ["Ga", 0.8333, 0.6667, 0.4964], ["Ga", 0.8333, 0.1667, 0.4964], ["N", 0.1667, 0.6667, 0.4825], ["N", 0.3333, 1.0, 0.4825], ["N", 0.1667, 0.1667, 0.4825], ["N", 0.3333, 0.5, 0.4825], ["N", 0.5, 0.8333, 0.4825], ["N", 0.5, 0.3333, 0.4825], ["N", 0.6667, 0.6667, 0.4825], ["N", 0.8333, 1.0, 0.4825], ["N", 0.6667, 0.1667, 0.4825], ["N", 0.8333, 0.5, 0.4825], ["N", 0.0, 0.8333, 0.4825], ["N", 1.0, 0.3333, 0.4825], ["Ga", 0.1667, 0.6667, 0.44], ["Ga", 0.3333, 1.0, 0.44], ["Ga", 0.1667, 0.1667, 0.44], ["Ga", 0.3333, 0.5, 0.44], ["Ga", 0.5, 0.8333, 0.44], ["Ga", 0.5, 0.3333, 0.44], ["Ga", 0.6667, 0.6667, 0.44], ["Ga", 0.8333, 1.0, 0.44], ["Ga", 0.6667, 0.1667, 0.44], ["Ga", 0.8333, 0.5, 0.44], ["Ga", 0.0, 0.8333, 0.44], ["Ga", 1.0, 0.3333, 0.44], ["N", 0.0, 0.5, 0.4261], ["N", 0.1667, 0.8333, 0.4261], ["N", 0.0, 0.0, 0.4261], ["N", 0.1667, 0.3333, 0.4261], ["N", 0.3333, 0.6667, 0.4261], ["N", 0.3333, 0.1667, 0.4261], ["N", 0.5, 0.5, 0.4261], ["N", 0.6667, 0.8333, 0.4261], ["N", 0.5, 0.0, 0.4261], ["N", 0.6667, 0.3333, 0.4261], ["N", 0.8333, 0.6667, 0.4261], ["N", 0.8333, 0.1667, 0.4261], ["Ga", 0.0, 0.5, 0.3836], ["Ga", 0.1667, 0.8333, 0.3836], ["Ga", 0.0, 0.0, 0.3836], ["Ga", 0.1667, 0.3333, 0.3836], ["Ga", 0.3333, 0.6667, 0.3836], ["Ga", 0.3333, 0.1667, 0.3836], ["Ga", 0.5, 0.5, 0.3836], ["Ga", 0.6667, 0.8333, 0.3836], ["Ga", 0.5, 0.0, 0.3836], ["Ga", 0.6667, 0.3333, 0.3836], ["Ga", 0.8333, 0.6667, 0.3836], ["Ga", 0.8333, 0.1667, 0.3836], ["N", 0.1667, 0.6667, 0.3697], ["N", 0.3333, 1.0, 0.3697], ["N", 0.1667, 0.1667, 0.3697], ["N", 0.3333, 0.5, 0.3697], ["N", 0.5, 0.8333, 0.3697], ["N", 0.5, 0.3333, 0.3697], ["N", 0.6667, 0.6667, 0.3697], ["N", 0.8333, 1.0, 0.3697], ["N", 0.6667, 0.1667, 0.3697], ["N", 0.8333, 0.5, 0.3697], ["N", 0.0, 0.8333, 0.3697], ["N", 1.0, 0.3333, 0.3697], ["H", 0.3333, 1.0, 0.3476], ["H", 0.1667, 0.1667, 0.3476], ["H", 0.3333, 0.5, 0.3476], ["H", 0.5, 0.8333, 0.3476], ["H", 0.6667, 0.6667, 0.3476], ["H", 0.6667, 0.1667, 0.3476], ["H", 0.8333, 0.5, 0.3476], ["H", 0.0, 0.8333, 0.3476], ["H", 1.0, 0.3333, 0.3476], ["Ga", 0.9996, 0.4973, 0.0014], ["Ga", 0.1679, 0.8278, 0.9968], ["Ga", 0.9945, 0.9933, 0.9968], ["Ga", 0.1599, 0.3318, 0.9998], ["Ga", 0.346, 0.6626, 0.9977], ["Ga", 0.3358, 0.1627, 0.9985], ["Ga", 0.4928, 0.4947, 0.0081], ["Ga", 0.6687, 0.8445, 0.0041], ["Ga", 0.5013, 0.9989, 0.9964], ["Ga", 0.6688, 0.3356, 0.9998], ["Ga", 0.839, 0.6654, 0.9989], ["Ga", 0.8304, 0.1646, 0.0009], ["N", 0.1742, 0.6641, 0.0119], ["N", 0.333, 0.9954, 0.0121], ["N", 0.1661, 0.1644, 0.0114], ["N", 0.3258, 0.4923, 0.0158], ["N", 0.4966, 0.8344, 0.0145], ["N", 0.498, 0.3296, 0.0145], ["N", 0.666, 0.6655, 0.0126], ["N", 0.8407, 0.0047, 0.0156], ["N", 0.6626, 0.1657, 0.0134], ["N", 0.8342, 0.5008, 0.0147], ["N", 0.0033, 0.8322, 0.0127], ["N", 0.9971, 0.3308, 0.0149], ["Ga", 0.1684, 0.6673, 0.055], ["Ga", 0.3334, 0.9985, 0.0549], ["Ga", 0.1662, 0.1659, 0.0548], ["Ga", 0.3299, 0.4993, 0.0576], ["Ga", 0.4979, 0.834, 0.0563], ["Ga", 0.4995, 0.3303, 0.0571], ["Ga", 0.669, 0.6681, 0.0567], ["Ga", 0.8364, 0.0022, 0.057], ["Ga", 0.6653, 0.1656, 0.0557], ["Ga", 0.8334, 0.5002, 0.0565], ["Ga", 0.0016, 0.8342, 0.0553], ["Ga", 0.9995, 0.3329, 0.0567], ["N", 0.0, 0.5, 0.0703], ["N", 0.1667, 0.8333, 0.0703], ["N", 0.0, 0.0, 0.0703], ["N", 0.1667, 0.3333, 0.0703], ["N", 0.3333, 0.6667, 0.0703], ["N", 0.3333, 0.1667, 0.0703], ["N", 0.5, 0.5, 0.0703], ["N", 0.6667, 0.8333, 0.0703], ["N", 0.5, 0.0, 0.0703], ["N", 0.6667, 0.3333, 0.0703], ["N", 0.8333, 0.6667, 0.0703], ["N", 0.8333, 0.1667, 0.0703], ["Ga", 0.0, 0.5, 0.1128], ["Ga", 0.1667, 0.8333, 0.1128], ["Ga", 0.0, 0.0, 0.1128], ["Ga", 0.1667, 0.3333, 0.1128], ["Ga", 0.3333, 0.6667, 0.1128], ["Ga", 0.3333, 0.1667, 0.1128], ["Ga", 0.5, 0.5, 0.1128], ["Ga", 0.6667, 0.8333, 0.1128], ["Ga", 0.5, 0.0, 0.1128], ["Ga", 0.6667, 0.3333, 0.1128], ["Ga", 0.8333, 0.6667, 0.1128], ["Ga", 0.8333, 0.1667, 0.1128], ["N", 0.1667, 0.6667, 0.1267], ["N", 0.3333, 1.0, 0.1267], ["N", 0.1667, 0.1667, 0.1267], ["N", 0.3333, 0.5, 0.1267], ["N", 0.5, 0.8333, 0.1267], ["N", 0.5, 0.3333, 0.1267], ["N", 0.6667, 0.6667, 0.1267], ["N", 0.8333, 1.0, 0.1267], ["N", 0.6667, 0.1667, 0.1267], ["N", 0.8333, 0.5, 0.1267], ["N", 0.0, 0.8333, 0.1267], ["N", 1.0, 0.3333, 0.1267], ["Ga", 0.1667, 0.6667, 0.1692], ["Ga", 0.3333, 1.0, 0.1692], ["Ga", 0.1667, 0.1667, 0.1692], ["Ga", 0.3333, 0.5, 0.1692], ["Ga", 0.5, 0.8333, 0.1692], ["Ga", 0.5, 0.3333, 0.1692], ["Ga", 0.6667, 0.6667, 0.1692], ["Ga", 0.8333, 1.0, 0.1692], ["Ga", 0.6667, 0.1667, 0.1692], ["Ga", 0.8333, 0.5, 0.1692], ["Ga", 0.0, 0.8333, 0.1692], ["Ga", 1.0, 0.3333, 0.1692], ["N", 0.0, 0.5, 0.1831], ["N", 0.1667, 0.8333, 0.1831], ["N", 0.0, 0.0, 0.1831], ["N", 0.1667, 0.3333, 0.1831], ["N", 0.3333, 0.6667, 0.1831], ["N", 0.3333, 0.1667, 0.1831], ["N", 0.5, 0.5, 0.1831], ["N", 0.6667, 0.8333, 0.1831], ["N", 0.5, 0.0, 0.1831], ["N", 0.6667, 0.3333, 0.1831], ["N", 0.8333, 0.6667, 0.1831], ["N", 0.8333, 0.1667, 0.1831], ["Ga", 0.0, 0.5, 0.2256], ["Ga", 0.1667, 0.8333, 0.2256], ["Ga", 0.0, 0.0, 0.2256], ["Ga", 0.1667, 0.3333, 0.2256], ["Ga", 0.3333, 0.6667, 0.2256], ["Ga", 0.3333, 0.1667, 0.2256], ["Ga", 0.5, 0.5, 0.2256], ["Ga", 0.6667, 0.8333, 0.2256], ["Ga", 0.5, 0.0, 0.2256], ["Ga", 0.6667, 0.3333, 0.2256], ["Ga", 0.8333, 0.6667, 0.2256], ["Ga", 0.8333, 0.1667, 0.2256], ["N", 0.1667, 0.6667, 0.2395], ["N", 0.3333, 1.0, 0.2395], ["N", 0.1667, 0.1667, 0.2395], ["N", 0.3333, 0.5, 0.2395], ["N", 0.5, 0.8333, 0.2395], ["N", 0.5, 0.3333, 0.2395], ["N", 0.6667, 0.6667, 0.2395], ["N", 0.8333, 1.0, 0.2395], ["N", 0.6667, 0.1667, 0.2395], ["N", 0.8333, 0.5, 0.2395], ["N", 0.0, 0.8333, 0.2395], ["N", 1.0, 0.3333, 0.2395], ["H", 0.3333, 1.0, 0.2616], ["H", 0.1667, 0.1667, 0.2616], ["H", 0.3333, 0.5, 0.2616], ["H", 0.5, 0.8333, 0.2616], ["H", 0.6667, 0.6667, 0.2616], ["H", 0.6667, 0.1667, 0.2616], ["H", 0.8333, 0.5, 0.2616], ["H", 0.0, 0.8333, 0.2616], ["H", 1.0, 0.3333, 0.2616], ["O", 0.4919, 0.6601, 0.7696], ["Dy", 0.057, 0.099, 0.801], ["O", 0.728, 0.3758, 0.7099], ["Dy", 0.9394, 0.8234, 0.6734], ["O", 0.3445, 0.8059, 0.7781], ["Dy", 0.1401, 0.6594, 0.6784], ["O", 0.3703, 0.8941, 0.8881], ["O", 0.1568, 0.0148, 0.6999], ["O", 0.8214, 0.1712, 0.9615], ["O", 0.163, 0.8069, 0.9563], ["O", 0.4454, 0.4163, 0.7113], ["O", 0.0186, 0.4819, 0.7078], ["Dy", 0.7249, 0.1045, 0.7918], ["O", 0.2892, 0.5324, 0.7259], ["O", 0.4625, 0.9941, 0.6481], ["O", 0.1094, 0.5009, 0.9108], ["Dy", 0.5925, 0.6072, 0.8784], ["Dy", 0.8574, 0.3215, 0.6795], ["O", 0.6919, 0.8024, 0.9136], ["O", 0.1778, 0.7933, 0.8289], ["O", 0.3445, 0.6874, 0.6518], ["Zr", 0.405, 0.4621, 0.751], ["O", 0.7319, 0.52, 0.8974], ["O", 0.6726, 0.8777, 0.6456], ["O", 0.5307, 0.7478, 0.6991], ["Zr", 0.8175, 0.0431, 0.7252], ["O", 0.7987, 0.3284, 0.9119], ["O", 0.8555, 0.7035, 0.7578], ["Dy", 0.1713, 0.1712, 0.9395], ["O", 0.6956, 0.0843, 0.6932], ["O", 0.5552, 0.1658, 0.7817], ["O", 0.8087, 0.7765, 0.8693], ["O", 0.6918, 0.3119, 0.6489], ["Zr", 0.4684, 0.7733, 0.8064], ["Zr", 0.5496, 0.8978, 0.6721], ["Dy", 0.1273, 0.1739, 0.6766], ["O", 0.5038, 0.9938, 0.956], ["O", 0.6846, 0.8717, 0.9659], ["O", 0.1481, 0.8373, 0.6513], ["Zr", 0.3154, 0.0073, 0.6783], ["O", 0.016, 0.7315, 0.7076], ["Dy", 0.5582, 0.3544, 0.6774], ["Zr", 0.5326, 0.0603, 0.8656], ["O", 0.5262, 0.4533, 0.787], ["O", 0.3958, 0.1193, 0.8371], ["O", 0.1448, 0.3411, 0.9592], ["O", 0.2165, 0.2989, 0.8981], ["Dy", 0.9296, 0.9328, 0.9054], ["O", 0.039, 0.4512, 0.8505], ["Dy", 0.2876, 0.1834, 0.8703], ["Dy", 0.3861, 0.5402, 0.6788], ["Dy", 0.3257, 0.9726, 0.8001], ["O", 0.3433, 0.1591, 0.9584], ["O", 0.5012, 0.4724, 0.9234], ["Zr", 0.6066, 0.3552, 0.9217], ["O", 0.6561, 0.3687, 0.9619], ["O", 0.3933, 0.6206, 0.8853], ["O", 0.0024, 0.4899, 0.6492], ["Dy", 0.6091, 0.168, 0.7339], ["O", 0.9831, 0.215, 0.7031], ["O", 0.2295, 0.3507, 0.7736], ["O", 0.1963, 0.2618, 0.835], ["O", 0.8717, 0.5738, 0.8277], ["Dy", 0.0769, 0.5809, 0.8107], ["O", 0.993, 0.9926, 0.9569], ["O", 0.0286, 0.6814, 0.8856], ["O", 0.6878, 0.257, 0.8466], ["O", 0.344, 0.8523, 0.6993], ["O", 0.5706, 0.6803, 0.8317], ["Dy", 0.5705, 0.3142, 0.8181], ["O", 0.9338, 0.1428, 0.911], ["Dy", 0.7163, 0.7045, 0.7903], ["O", 0.8162, 0.6456, 0.6491], ["O", 0.1981, 0.3633, 0.6518], ["Dy", 0.9873, 0.7894, 0.8463], ["Dy", 0.3283, 0.9786, 0.9288], ["O", 0.9031, 0.8725, 0.8126], ["Dy", 0.3066, 0.5005, 0.9237], ["O", 0.4145, 0.6263, 0.9637], ["Dy", 0.638, 0.6717, 0.9499], ["Dy", 0.8537, 0.4524, 0.8687], ["Dy", 0.6818, 0.9956, 0.9308], ["Dy", 0.8964, 0.551, 0.7354], ["O", 0.1694, 0.0208, 0.9071], ["O", 0.0144, 0.0324, 0.8624], ["O", 0.3336, 0.173, 0.652], ["Dy", 0.0648, 0.3699, 0.7426], ["O", 0.021, 0.5119, 0.7673], ["O", 0.2928, 0.6118, 0.8249], ["O", 0.8363, 0.673, 0.9588], ["O", 0.8928, 0.1404, 0.8235], ["O", 0.1707, 0.0047, 0.7787], ["Zr", 0.954, 0.323, 0.9342], ["Dy", 0.0242, 0.9072, 0.7411], ["Dy", 0.2306, 0.669, 0.8724], ["O", 0.4794, 0.1752, 0.8985], ["O", 0.8285, 0.2272, 0.7508], ["Dy", 0.985, 0.6375, 0.9329], ["O", 0.9533, 0.0643, 0.7583], ["O", 0.9763, 0.4801, 0.9621], ["Dy", 0.367, 0.4578, 0.8206], ["O", 0.676, 0.016, 0.8789], ["O", 0.6191, 0.9719, 0.7461], ["O", 0.6826, 0.8916, 0.7976], ["O", 0.459, 0.1556, 0.7027], ["O", 0.5156, 0.9551, 0.8264], ["Dy", 0.7694, 0.9244, 0.8441], ["O", 0.5078, 0.4911, 0.6501], ["Dy", 0.4176, 0.7687, 0.7363], ["O", 0.9971, 0.0163, 0.6476], ["O", 0.8643, 0.9052, 0.7093], ["O", 0.48, 0.3982, 0.8518], ["Dy", 0.0324, 0.2497, 0.8651]]}, "definitions": "The barrier for holes is the channel's valence edge less the insulator's, and that for electrons is the insulator's conduction edge less the channel's. By our own rule, the glass's valence edge passes over one filled level for every 20 anions, which in oxides usually puts it 0.2 to 0.7 eV under the highest, and with nitrogen can put it further. Its conduction edge passes over up to as many empty levels that are spread over fewer than ten atoms.", "run_times": ["r²SCAN and HSE06 on the channel's crystal in our DFT code (4 atoms): 11 s on 16 vCPUs (Intel Xeon).", "melt, quench and vibrations of the glass with PET-MAD, 6 runs (104 atoms): 1,072 to 2,290 s each on 4 vCPUs (AMD EPYC, Intel Xeon).", "r²SCAN relaxation of the glass in our DFT code, 6 runs (104 atoms): 164 to 837 s each on 16 vCPUs (Intel Xeon).", "levels of the glass in our DFT code, once with HSE06 and twice with dielectric-dependent PBE0, 6 runs (104 atoms): 377 to 529 s each on 16 vCPUs (Intel Xeon).", "melt and quench of the insulator on the channel with PET-MAD, 10 runs (281 atoms): 565 to 1,528 s each on 16 vCPUs (AMD EPYC, Intel Xeon).", "r²SCAN relaxation of the stack in our DFT code, 10 runs (371 atoms): 270 to 709 s each on 16 vCPUs (AMD EPYC, Intel Xeon)."]}